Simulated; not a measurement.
{"formula": "SrTe", "space_group": "Fm-3m", "property": "point defect", "of": {"defect": "Li on Sr's site"}, "method": {"name": "DD-RSH-CAM supercell at one k-point, with the atoms held where r²SCAN+rVV10 left them after a search in PBEsol, and corrected for its size", "program": "VASP 6.6.1, with our DFT code for the band gap and the permittivities, and pydefect 0.10.1 for the correction", "known_error": "Four deep acceptors' levels were 0.4 to 1.2 eV deeper than measured."}, "notes": ["Charges from +1 to −1 were calculated, in a supercell of 54 atoms whose images lie 14.1 Å apart. There, at one mean-value k-point, away from Γ, VASP relaxed nine defect structures with PBEsol, and then, with r²SCAN+rVV10, the best at each charge that the defect held. A relaxation stops, often at its first step in the second functional, once it is predicted to gain under 4 meV more in the first or 8 meV in the second, and that gain is counted. One that runs out of steps may have up to 50 meV left. The size correction (after Kumagai and Oba) uses a static permittivity of 10.2.", "This Li has no valence electron left to give once the defect's charge is −1, so at +1 the further holes are on the host's atoms. Only the nearest neighbours are listed, so longer bonds may be left out.", "The remaining notes are on the crystal's structure and ground state.", "The gap in r²SCAN+rVV10 is typically 20 to 30% too narrow, by our tests.", "With spin–orbit coupling a gap in r²SCAN+rVV10 is usually too narrow, so it needn't be nearer the real one than the gap without."], "caution": "Some of these results are doubtful; see the notes after them.", "values": {"host_band_gap_eV": 2.91, "stable_charges": null, "transition_levels": [{"charges": "+1/-1", "above_valence_band_eV": null, "below_conduction_band_eV": null}]}, "structure": {"cell": {"a": 6.666}, "sites": [["Sr", "4a", 0, 0, 0], ["Te", "4b", 0.5, 0.5, 0.5]], "relaxed_in": "r²SCAN+rVV10", "starting_structure": "a calculated one from the Materials Project"}, "ground_state": {"method": "r²SCAN+rVV10", "program": "our DFT code", "energy_above_hull_meV_per_atom": 0, "magnetic_order": "none"}, "notes_on_the_results": {"notes": ["VASP then ran DD-RSH-CAM on three of the defect's structures and on the perfect cell, with the atoms held. Those are the states that were stable in r²SCAN or might become so, and the hybrid hasn't tested any other charge. The valence-band top is the perfect cell's highest level, moved by r²SCAN's step from its k-point to the true top, and the gap of 2.9 eV is DD-RSH-CAM's by our DFT code. These values leave out spin–orbit coupling, which narrows the ground state's gap by 0.27 eV. DD-RSH-CAM's share of exact exchange falls from 100% at short range to 19% at long range, which is the inverse of the crystal's electronic permittivity, and is half way between at 0.4 Å.", "As the Fermi level rises through the gap, the defect's charge seems to go from +1 to −1. (+1/−1) isn't settled: at a charge of 0, the study in r²SCAN, with self-interaction taken out, traps its hole, and the hybrid binds it less than that study does, and by under 0.6 eV if at all, on a structure from that study. Whatever that state's energy, the charges +1 and −1 cross 0.31 eV above the valence-band top and 2.60 eV below the conduction-band bottom, so the acceptor level is at least that deep. The charge of +1 may not be stable at all, since the state at a charge of 0 may lie lower.", "Counting from the valence-band top, the study from r²SCAN+rVV10's energies, in HSE06's gap of 2.4 eV, has (0/−1) at 0.31 eV. That puts (0/−1) 2.14 eV below HSE06's conduction-band bottom. That study's energy at a charge of 0 isn't plain r²SCAN's, whose self-interaction tends to spread a carrier. The trapped hole's energy is taken from its orbital, as calculated in the same structure without that carrier.", "At a charge of −1, it has 6 Te at 3.26 to 3.34 Å, where Sr had 6 Te at 3.33 Å. At a charge of +1, it has 6 Te at 2.89 to 3.47 Å, where Sr had 6 Te at 3.33 Å, and lies 0.6 Å off the site, and 2 Te atoms have moved 1.0 Å towards the defect's site, and two Te have formed a bond of 2.84 Å.", "With self-interaction taken out, the study in r²SCAN traps a hole 0.31 eV from the valence-band top, at a charge of 0. Methods can differ by half an eV or more on such a carrier, even on one structure.", "These further numbers aren't settled. A state at a charge of 0 isn't counted, since a carrier is bound less than in r²SCAN with its self-interaction taken out. If it is counted, then by DD-RSH-CAM's own states, at +1, 0 and −1, the metastable (0/−1) lies 0.27 eV above the valence-band top. The energy of so spread a hole depends on the cell. At its one k-point, the perfect crystal's highest filled level lies 0.18 eV below the valence-band top, and the hole gains up to 0.26 eV by exchange with itself.", "No starting structure put a second hole into the first one's distortion, so a state with two may lie lower than any here, which would deepen its level or add one."]}, "run_times": {"this_property": ["Our DFT code, r²SCAN DFPT permittivity and Born charges with their ground state (2 atoms, 6×6×6 k-mesh, further k-points of its own for the field's response): 11 s on 4 vCPUs (AMD EPYC).", "Our DFT code, RPA@r²SCAN dielectric matrix at one q-point with its ground state (2 atoms, 2×2×2 k-mesh, 665 empty bands, 150 eV screening cutoff): 8 s on 4 vCPUs (AMD EPYC).", "Our DFT code, DD-RSH-CAM single point (2 atoms, 5×5×5 k-mesh): 8 s on 16 vCPUs (AMD EPYC).", "Our DFT code, DD-RSH-CAM's screened stand-in single point with band energies (2 atoms, 5×5×5 k-mesh, bands at 1 k-point): 10 s on 16 vCPUs (AMD EPYC).", "Our DFT code, r²SCAN single point, 2 runs (2 atoms): 5 s (8×8×8 k-mesh) and 6 s (5×5×5 k-mesh) on 4 vCPUs (AMD EPYC).", "Our DFT code, r²SCAN single point with band energies, 4 runs (2 atoms): from 4 s (5×5×5 k-mesh, bands at 6 k-points) to 6 s (5×5×5 k-mesh, bands at 12 k-points) on 4 vCPUs (AMD EPYC), summing to 21 s.", "Our DFT code, HSE06 single point with band energies (2 atoms, 5×5×5 k-mesh, bands at 1 k-point): 5 s on 16 vCPUs (AMD EPYC).", "Our DFT code, r²SCAN DFPT Γ-point phonons, permittivity and Born charges with their ground state (2 atoms, 6×6×6 k-mesh, further k-points of its own for the field's response): 11 s on 4 vCPUs (AMD EPYC).", "pydefect, finite-size charge corrections, 16 runs: 2 to 4 s each on 4 vCPUs, summing to 41 s.", "Its runs, timed or not, include those on the perfect crystal, and the semilocal search for the defect's structures."]}}